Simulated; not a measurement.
{"kind": "a ferroelectric domain wall's energy and its barrier to moving", "material": "CuBr", "phase": "wurtzite (P6₃mc), whose non-polar parent has flat hexagonal layers. That phase is assumed, and needn't be the stable one, nor switch in practice", "condition": "a bulk crystal strained across its polar axis, by −3% in both directions, with c relaxed, as in a film", "wall": "180° wall on (31-40), an IDB* with a kink every 3½ cells, whose step moves those kinks", "method": "Plane-wave PAW DFT at 0 K, with no applied field and no zero-point energy, in our DFT code, whose builds are named with the runs below. The main method is r²SCAN+rVV10, on whose forces the structures were relaxed. The periodic cell has 140 sites and two walls, and is 32 Å long. Its first two vectors are the single domain's, and its third was free, under that domain's own stress, so that the energies are enthalpies. The two domains were joined at a plane and relaxed, from 3 starts. The learned potential PET-MAD then relaxed 15 shaken or shifted copies of one wall, and DFT tried 3 of the other forms that it found. In these soft halides the lower structures that such a search finds are mostly no single flat wall, as further rows reverse or cations leave their columns, though some are another form of one. So the wall was kept as the plain join relaxed, in every method. The step is a climbing elastic band of 9 images, on which one wall moves by 0.92 Å to its next like place, everywhere at once. PET-MAD relaxed 4 starting paths, and DFT 2 of them, with steps that the potential proposed. All that was done again in r²SCAN and PBEsol, each from its own relaxed crystal. The values in LDA and HSE06 are single points on the main method's structures, stretched to each one's own lattice, which tend to agree better than separate relaxations would. Our DFT code's energies are on a 3×2×1 k-mesh through Γ, where the relaxations had it shifted, at a cutoff of 450 eV (360 in HSE06). Its search for lower electronic states was on for each of those points, which were closed shells, without spin. A real wall moves far more easily, by small nuclei and with the help of heat.", "numerical_checks": "In a few early wurtzites and PbTiO₃, VASP's wall energies and barriers on the same structures lay within 3% of these. In 19 walls a search three times as wide changed no energy by over 0.1%, and lowered no barrier by over 3.4 mJ/m² (7%). In short cells of 17 wurtzites and PbTiO₃ the RPA's wall energies lay 3 to 14% over r²SCAN's, and its barriers within 9%. In AgI, CuI and CuBr its energies were 25 to 290% higher, and its barriers up to 41%. In nine fluorites its energies lay within 3%, but for the Pbca wall's, which were about 10 mJ/m² (35 to 71%) lower, and its barriers were up to 54% higher. In longer cells GaN's values moved by under 1%, and the energy and barrier of PbTiO₃'s 90° wall by 1.5 and 11%.", "series": ["The 180° wall on (31-40), an IDB* with a kink every 3½ cells, whose step moves those kinks, in bulk CuBr that is strained across its polar axis, changing the biaxial strain"], "lab_check": "No measured barrier or binding energy was found, nor any directly measured wall energy, so those are unchecked. The main method met five of six marks on walls' structure and gap, which were set beforehand. At GaN's (10-10) wall one domain's Ga layers lie 7.5 pm along c from the other's N layers, against a measured 8 ± 1 (7% less), and the wall expands by 4.7 pm, against 0 ± 4, which is the miss (1.7% of the planes' spacing; Labat et al., doi:10.1021/acsnano.5b03857). That plane is lower than (11-20), as is seen. The gap there is unchanged within 0.4%, where luminescence suggests a fall of 0.55% (arXiv:1607.04036). That met its mark only barely, so small changes of a gap shouldn't be trusted. In GaN with 31% Sc, the steps between facing columns are 2% larger for the metals, and 15% smaller for N, than those imaged in a film that its authors modelled at that share (arXiv:2312.08645).", "doubts": ["Some of these results are doubtful; see the notes after them."], "wall_energy_mJ_per_m2": {"r²SCAN+rVV10": -2.7, "r²SCAN": 5.2, "PBEsol": -4.0, "LDA": 0.8, "HSE06": 69.1}, "lower_structures_that_aren't_counted": "The search, or a dip in a band, lowered the cell by 63 mJ/m² in r²SCAN+rVV10, 36 mJ/m² in r²SCAN and 59 mJ/m² in PBEsol, so the plain join is only metastable there.", "barrier_to_one_step_mJ_per_m2": {"r²SCAN+rVV10": 23.5, "r²SCAN": 25.4, "PBEsol": 24.7, "LDA": 32.1, "HSE06": 27.4}, "agreement": "The methods disagree on the sign of the wall's energy, and span 106% of the largest value. The methods agree on the sign of the barrier, and span 27% of the largest value.", "frame": "The wall lies in the xy plane, with the domain A above it and B below, and a step moves it upwards, so that B grows. From the non-polar parent, A's cations are shifted against its anions towards +x, and B's towards −x, and at a 90° wall both towards +z as well. A row is a line of atoms along x.", "in_r²SCAN+rVV10": {"single_domain": {"lattice_Å": {"a": 3.833, "c": 6.76}, "tensile_stress_GPa": {"a": -2.0, "c": 0.0}, "change_of_polarisation_as_the_wall_passes_by_Berry_phases_µC_per_cm2": 69.3}, "expansion_across_the_wall_pm": -8, "offset_of_A's_cation_lattice_from_B's_along_x_and_y_pm": [233, -3], "rows_across_the_wall": {"columns": "element, height above the wall (Å), shift along x (Å) from the middle of its three anions in the basal plane and the two along c", "rows": ["Cu -7.5 -1.000", "Cu -7.2 -0.999", "Cu -6.6 -0.995", "Cu -6.3 -0.997", "Cu -5.7 -1.005", "Cu -5.4 -0.994", "Cu -4.8 -1.007", "Cu -4.4 -1.005", "Cu -3.8 -1.007", "Cu -3.5 -0.982", "Cu -2.9 -0.982", "Cu -2.6 -0.966", "Cu -2.0 -1.103", "Cu -1.7 -0.967", "Cu -1.1 -1.099", "Cu -0.8 -1.083", "Cu -0.2 -1.083", "Cu 0.2 1.083", "Cu 0.8 1.083", "Cu 1.1 1.099", "Cu 1.7 0.967", "Cu 2.0 1.104", "Cu 2.6 0.965", "Cu 2.9 0.981", "Cu 3.5 0.982", "Cu 3.8 1.006", "Cu 4.4 1.005", "Cu 4.8 1.009", "Cu 5.4 0.995", "Cu 5.7 1.007", "Cu 6.3 0.994", "Cu 6.6 0.995", "Cu 7.2 0.998", "Cu 7.5 0.998", "Cu 8.1 1.002"]}, "bonds_and_charges": {"about": "An ion's neighbours are the counter-ions within 1.27 times the mean of its three shortest bonds.", "in_a_domain": {"Cu": {"ions_by_number_of_neighbours": {"4": 2}, "shortest_mean_longest_bond_Å": [2.382, 2.416, 2.428], "least_and_most_Bader_charge": [0.53, 0.53]}, "Br": {"least_and_most_Bader_charge": [-0.53, -0.53]}}, "within_2.9_Å_of_the_wall": {"Cu": {"ions_by_number_of_neighbours": {"4": 12}, "shortest_mean_longest_bond_Å": [2.372, 2.436, 2.581], "least_and_most_Bader_charge": [0.5, 0.53]}, "Br": {"least_and_most_Bader_charge": [-0.52, -0.51]}}, "the_same_at_the_top_of_the_step": {"Cu": {"ions_by_number_of_neighbours": {"4": 13}, "shortest_mean_longest_bond_Å": [2.351, 2.443, 2.933], "least_and_most_Bader_charge": [0.49, 0.53]}, "Br": {"least_and_most_Bader_charge": [-0.52, -0.48]}}}, "step": {"wall's_area_in_the_cell_Å2": 93.4, "images'_energies_meV": [0, 65, 140, 45, 26, -22, 26, 42, 140, 65, 0], "share_of_the_step's_dipole_by_formal_charges": [0.0, 0.02, 0.12, 0.19, 0.35, 0.5, 0.65, 0.81, 0.88, 0.98, 1.0], "furthest_move": "Cu, by 2.32 Å", "order": "The cell's 2 moving rows go one after another."}}, "in_r²SCAN": {"lattice_Å": {"a": 3.863, "c": 6.779}, "tensile_stress_GPa": {"a": -2.1, "c": 0.0}, "change_of_polarisation_as_the_wall_passes_by_Berry_phases_µC_per_cm2": 67.6}, "in_PBEsol": {"lattice_Å": {"a": 3.818, "c": 6.694}, "tensile_stress_GPa": {"a": -2.2, "c": 0.0}, "change_of_polarisation_as_the_wall_passes_by_Berry_phases_µC_per_cm2": 68.8}, "band_edges": {"about": "On the k-mesh, with the potentials lined up in the middles of the domains.", "r²SCAN+rVV10": {"gap_of_a_single_domain_eV": 0.952, "gap_of_the_cell_with_walls_eV": 0.966, "shifts_of_its_valence_and_conduction_edges_eV": [-0.03, -0.02]}, "HSE06": {"gap_of_a_single_domain_eV": 2.211, "gap_of_the_cell_with_walls_eV": 2.202, "shifts_of_its_valence_and_conduction_edges_eV": [-0.03, -0.04]}}, "structure_in_r²SCAN+rVV10": {"about": "The atoms within 5.5 Å of the plane where the domains were joined, in Å.", "cell": [[6.76, 0.0, 0.0], [0.0, 13.818, 0.0], [-0.002, 7.918, 32.057]], "atoms": ["Cu -1.179 10.533 -5.311", "Br 3.197 10.517 -5.332", "Cu 2.193 -1.173 -4.730", "Br -0.186 -1.159 -4.689", "Cu -1.183 6.848 -4.422", "Br 3.197 6.799 -4.410", "Cu 2.194 8.924 -3.799", "Br -0.185 8.954 -3.760", "Cu -1.158 3.131 -3.477", "Br 3.217 3.083 -3.538", "Cu 2.226 5.187 -2.863", "Br -0.160 5.251 -2.893", "Cu -1.149 -0.622 -2.518", "Br 3.219 -0.653 -2.588", "Cu 2.158 1.464 -2.075", "Br -0.210 1.523 -1.938", "Cu -1.145 9.453 -1.575", "Br 3.222 9.431 -1.655", "Cu 2.169 11.547 -1.106", "Br -0.200 11.597 -0.986", "Cu -1.201 5.779 -0.763", "Br 3.182 5.690 -0.706", "Cu 2.183 7.829 -0.145", "Br -0.191 7.859 -0.044", "Cu 1.156 2.039 0.140", "Br 3.531 2.011 0.041", "Cu 4.541 4.090 0.759", "Br 0.157 4.179 0.701", "Cu 1.171 12.141 1.106", "Br 3.540 12.090 0.987", "Cu 4.485 0.417 1.571", "Br 0.118 0.439 1.653", "Cu 1.183 8.406 2.069", "Br 3.550 8.348 1.933", "Cu 4.489 10.491 2.519", "Br 0.121 10.522 2.588", "Cu 1.114 4.683 2.857", "Br 3.500 4.619 2.889", "Cu 4.499 6.739 3.471", "Br 0.124 6.787 3.533", "Cu 1.145 0.941 3.799", "Br 3.525 0.915 3.757", "Cu 4.524 3.022 4.417", "Br 0.144 3.069 4.403", "Cu 1.149 11.041 4.728", "Br 3.528 11.024 4.692", "Cu 4.521 13.153 5.305", "Br 0.145 13.168 5.333"]}, "notes_on_the_results": {"doubts": ["The values are those of the plain join, though the search found a lower structure in at least one functional.", "In r²SCAN+rVV10: The band passes a form that lies at least 22 meV below both its ends (14% of its height), which the values leave out.", "In r²SCAN: The band passes a form that lies at least 22 meV below both its ends (13% of its height), which the values leave out.", "In PBEsol: The band passes a form that lies at least 42 meV below both its ends (22% of its height), which the values leave out.", "A barrier is its band's top over that join, and the images can step over a well. "]}, "run_times": ["r²SCAN+rVV10 relaxation of the unit cell in our DFT code, with starts or steps proposed by the learned potential PET-MAD, and its Berry phases, 2 runs (4 atoms): 33 to 62 s each on 8 vCPUs (AMD EPYC, Intel Xeon).", "r²SCAN+rVV10 relaxations and elastic bands of a clean wall in our DFT code, with starts or steps proposed by the learned potential PET-MAD, 2 runs (140 atoms): 4,734 to 18,552 s each on 16 vCPUs (AMD EPYC, Intel Xeon).", "r²SCAN+rVV10 single points in our DFT code, with a search for lower electronic states (140 atoms): 1,286 s on 16 vCPUs (Intel Xeon Platinum 8488C).", "LDA relaxation of the unit cell in our DFT code, with starts or steps proposed by the learned potential PET-MAD, and its Berry phases, 2 runs (4 atoms): 103 to 112 s each on 8 vCPUs (Intel Xeon).", "LDA single points in our DFT code, with a search for lower electronic states (140 atoms): 198 s on 16 vCPUs (Intel Xeon 6975P-C).", "HSE06 relaxation of the unit cell in our DFT code, with starts or steps proposed by the learned potential PET-MAD, 2 runs (4 atoms): 68 to 84 s each on 8 vCPUs (Intel Xeon).", "HSE06 single points in our DFT code, with a search for lower electronic states (140 atoms): 84 s on one H100.", "r²SCAN relaxation of the unit cell in our DFT code, with starts or steps proposed by the learned potential PET-MAD, and its Berry phases, 2 runs (4 atoms): 33 to 36 s each on 8 vCPUs (AMD EPYC).", "r²SCAN relaxations and elastic bands of a clean wall in our DFT code, with starts or steps proposed by the learned potential PET-MAD, 2 runs (140 atoms): 3,030 to 3,044 s each on 16 vCPUs (AMD EPYC).", "r²SCAN single points in our DFT code, with a search for lower electronic states (140 atoms): 429 s on 16 vCPUs (AMD EPYC).", "PBEsol relaxation of the unit cell in our DFT code, with starts or steps proposed by the learned potential PET-MAD, and its Berry phases, 2 runs (4 atoms): 54 to 64 s each on 8 vCPUs (AMD EPYC, Intel Xeon).", "PBEsol relaxations and elastic bands of a clean wall in our DFT code, with starts or steps proposed by the learned potential PET-MAD, 2 runs (140 atoms): 3,423 to 9,693 s each on 16 vCPUs (AMD EPYC, AMD EPYC 9R45).", "PBEsol single points in our DFT code, with a search for lower electronic states (140 atoms): 124 s on 16 vCPUs (AMD EPYC)."]}